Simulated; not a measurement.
{"formula": "BaZn2Hf2O7", "space_group": "I4/mmm", "property": "Bader charges", "method": {"name": "r²SCAN, with Bader's analysis of the density", "program": "our DFT code", "known_error": "In our tests on over 100 crystals, our DFT code's and VASP's mean charges of an element differed by 0.01 e in the median, and by about 0.3 e at most, in perchlorates, where our DFT code's match a calculation with all the electrons."}, "notes": ["Sites are numbered by element in the order of the structure's list, and are given only where an element's atoms differ by 0.05 e or more.", "A Bader charge is not an oxidation state: in a salt it's usually smaller, and in an alloy it also counts how the atoms share the space.", "Our own script averages the atoms' charges, and gives any maximum of the density on a bond between two like atoms of a non-metal or metalloid to those atoms.", "The values leave out spin–orbit coupling.", "The remaining notes are on the crystal's structure and ground state.", "The gap in r²SCAN is typically 20 to 30% too narrow, by our tests."], "structure": {"cell": {"a": 4.169, "c": 17.58}, "sites": [["Ba", "2a", 0, 0, 0], ["Zn", "4d", 0, 0.5, 0.25], ["Hf", "4e", 0, 0, 0.3831], ["O", "2b", 0, 0, 0.5], ["O", "4e", 0, 0, 0.2627], ["O", "8g", 0, 0.5, 0.1194]], "relaxed_in": "r²SCAN", "starting_structure": "a calculated one from the Alexandria database"}, "values": {"mean_charges_e": {"Ba": 1.58, "Zn": 1.34, "Hf": 2.7, "O": -1.38}, "charges_of_unlike_sites_e": {"O1": -1.41, "O2": -1.35, "O3": -1.39}, "mean_basin_volumes_Å3": {"Ba": 22.3, "Zn": 9.0, "Hf": 9.7, "O": 13.3}}, "ground_state": {"method": "r²SCAN", "program": "our DFT code", "energy_above_hull_meV_per_atom": 95, "magnetic_order": "none"}, "notes_on_the_results": {"notes": ["The remaining notes are on the crystal's structure and ground state.", "The crystal's relaxation began in space group Immm with 12 atoms in the primitive cell, and ended within 0.03 Å of the higher symmetry of space group I4/mmm."]}, "run_times": {"this_property": ["Our DFT code, r²SCAN single point with Bader charges (12 atoms, 243 k-points): 17 s on 4 vCPUs (AMD EPYC)."]}}